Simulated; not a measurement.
{"formula": "AgGaO2", "space_group": "R-3m", "property": "point defect", "of": {"defect": "Si on Ga's site"}, "method": {"name": "r²SCAN supercell at one k-point, searched from several starting structures in PBEsol, corrected for its size, and set against HSE06's band edges, with the energies of the states that are stable or nearly so from a larger supercell of 140 atoms", "program": "VASP 6.6.1, with our DFT code for the band edges and the permittivity, and pydefect 0.10.1 for the correction", "known_error": "Twenty donors' levels were 0.15 eV from measured ones on average, but the seven deeper than 0.1 eV were 0.4 off and the worst 1.4; formation energies were 0.5 eV off for Schottky and Frenkel pairs, nearly all in halides, and a like calculation of neutral oxygen vacancies was 0.8 eV off; those tests had no larger supercell."}, "notes": ["Charges from +1 to −1 were calculated, in a supercell of 72 atoms whose images lie 9.7 Å apart. There, at one mean-value k-point, away from Γ, VASP relaxed ten defect structures with PBEsol, and then, with r²SCAN, the best at each charge that the defect held. A relaxation stops, often at its first step in the second functional, once it is predicted to gain under 4 meV more in the first or 8 meV in the second, and that gain is counted. One that runs out of steps may have up to 50 meV left. The size correction (after Kumagai and Oba) uses a static permittivity of 8.3 to 11.8 by axis.", "Only the nearest neighbours are listed, so longer bonds may be left out.", "The remaining notes are on the crystal's structure and ground state.", "r²SCAN puts Cu's and Ag's filled d levels too high, so such a compound's gap is typically 0.8 to 1.5 eV too narrow, and can close."], "caution": "Some of these results are doubtful; see the notes after them.", "values": {"host_band_gap_eV": 2.02, "stable_charges": [1, 0], "further_charges_may_be_stable": true, "transition_levels": [{"charges": "+1/0", "above_valence_band_eV": 1.98, "below_conduction_band_eV": 0.04, "kind": "shallow donor"}], "formation_energy_with_fermi_level_at_valence_band_top_eV": {"+1": -0.12, "0": 1.85}, "formation_energy_with_fermi_level_in_mid_gap_eV": 0.89, "growth_for_these_energies": {"chemical_potentials_from_elements_at_0_K_eV": {"Si": -7.17, "Ga": -3.8}, "in_equilibrium_with": ["elemental Ag", "solid Ga₂O₃ from the Materials Project", "solid SiO₂ from the Materials Project"]}}, "structure": {"cell": {"a": 2.984, "c": 18.626}, "sites": [["Ag", "3a", 0, 0, 0], ["Ga", "3b", 0, 0, 0.5], ["O", "6c", 0, 0, 0.1128]], "relaxed_in": "r²SCAN", "starting_structure": "a calculated one from the Open Quantum Materials Database"}, "ground_state": {"method": "r²SCAN", "program": "our DFT code", "energy_above_hull_meV_per_atom": 0, "magnetic_order": "none"}, "notes_on_the_results": {"notes": ["Aligned by the mean electrostatic potential, HSE06's valence-band top lies 0.67 eV below r²SCAN's, and its conduction-band bottom 0.26 eV above r²SCAN's, whose gap is 1.09 eV with the supercell's settings. Unless it is said below, a deep level stays put while those edges move, so its depth changes by that edge's shift.", "With r²SCAN, VASP also relaxed the states that are stable or nearly so in a larger supercell, of 140 atoms whose images lie 12.9 Å apart, and corrected them likewise. That changed their energies by −0.01 eV at +1. The results include those changes, while the structures and any other state's energy are the first cell's. Counting from the valence-band top, the first cell alone gave (+1/0) shallow, about 0.044 eV from the conduction-band bottom by a hydrogen-like model.", "The level (+1/0) is shallow: no deeper state of its electron was found by a search that began in PBEsol, and a hydrogen-like model with a calculated band mass of 0.36 free-electron masses binds it by roughly 0.044 eV.", "At a charge of +1, it has 6 O at 1.82 Å, where Ga had 6 O at 1.99 Å.", "By these energies the crystal can't form from O₂ at 1000 K and 1 bar (−1.10 eV for O), so the growth that needs the least of that gas is taken, whether or not it is the best.", "At a charge of −1 the extra electrons spread widely from each of the search's usual starting structures that settled in PBEsol, whose conduction band lies too low. So four distorted starting structures were relaxed again at a k-point where that band lies 0.62 eV higher. None gave a settled structure with those electrons localised in the gap. A DX centre isn't ruled out.", "With the Fermi level less than 0.12 eV above the valence-band top its energy is below zero, so it would form until it had pushed the Fermi level back."]}, "run_times": {"this_property": ["Our DFT code, r²SCAN single point (4 atoms, 256 k-points): 5 s on 4 vCPUs (AMD EPYC).", "Our DFT code, HSE06 single point with band energies (4 atoms, 432 k-points, bands at 1 k-point): 19 s on 16 vCPUs (AMD EPYC).", "Our DFT code, r²SCAN single point with band energies (4 atoms, 400 k-points, bands at 4 k-points): 6 s on 4 vCPUs (AMD EPYC).", "Our DFT code, r²SCAN DFPT Γ-point phonons, permittivity and Born charges with their ground state (4 atoms, 432 k-points, further k-points of its own for the field's response): 28 s on 4 vCPUs (AMD EPYC).", "pydefect, finite-size charge corrections, 10 runs: 2 s each on 4 vCPUs (Intel Xeon), summing to 20 s.", "Its runs, timed or not, include those on the perfect crystal, and any on an element, but not those behind its hull of competing phases."]}}